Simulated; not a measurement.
{"formula": "BaLaPd2Zn2", "space_group": "P-3m1", "property": "optical response and colour of a metal", "method": {"name": "r²SCAN", "program": "dft", "known_error": "In our tests on 21 metals, its reflectance near 633 nm missed the measured one by 4 percentage points in the median, but by 19 to 28 in copper, TiN and AuAl₂, and in an earlier test by 38 in VN."}, "notes": ["The spectrum is that of independent particles, without local fields or spin–orbit coupling. The free electrons' damping isn't calculated, but taken as 0.1 eV. The transitions between bands are smeared by 0.1 eV, and their lifetimes, which would smooth peaks and dips, are left out.", "A reflectance is a flat surface's at normal incidence, and the colour is that of its mirror reflection in daylight. They and ε are means over polarisations. The film is free-standing and has that mean ε, and the sunlight is AM1.5G. The sphere is far smaller than the wavelength, and a value for a range is a mean over photon energy. The dip is the lowest clear local minimum from 390 to 750 nm, and its place is only rough.", "r²SCAN misplaces the f levels of La, so the transitions from or to them are unreliable.", "The lowest plasmon is taken as the first energy at which ε₁ rises through zero with an ε₂ under 2, or under 5 if that zero is sharp. The strongest peak of energy loss can lie far higher. Over 8 eV ε₁ often grazes zero, so the plasmon can be many eV wide, and another zero could have counted. Its energy hasn't been tested against measurement."], "structure": {"cell": {"a": 4.504, "c": 8.404}, "sites": [["Ba", "1a", 0, 0, 0], ["La", "1b", 0, 0, 0.5], ["Pd", "2d", "1/3", "2/3", 0.2909], ["Zn", "2d", "1/3", "2/3", 0.7236]], "relaxed_in": "r²SCAN", "starting_structure": "a calculated one from the Alexandria database"}, "values": {"unscreened_plasma_energy_of_free_electrons_eV": 4.08, "least_unscreened_plasma_energy_over_polarisations_eV": 2.49, "polarisation_of_plasmon_and_onset": "across c", "lowest_plasmon_eV": 9.67, "interband_onset_eV": null, "reflectance_percent": {"450 nm": 41, "550 nm": 56, "633 nm": 63, "650 nm": 64}, "permittivity_at_633_nm": {"ε1": -8.1, "ε2": 11}, "dip_in_reflectance": {"wavelength_nm": 420, "reflectance_percent": 37}, "interband_ε2": {"0.5 eV": 46, "0.75 eV": 33, "1 eV": 35, "1.25 eV": 25, "1.5 eV": 21, "2 eV": 10, "3 eV": 8.0, "5 eV": 3.6}, "plasmonic_quality_−ε1/ε2_at_633_nm": 0.73, "colour_CIELAB": {"L*": 79, "a*": 3, "b*": 15, "C*": 15}, "sunlight_absorbed_by_an_opaque_piece_percent": 39, "daylight_through_a_10_nm_film_percent": 44, "width_of_hyperbolic_range_eV": 0.0, "absorption_of_a_small_sphere_in_water_um2_per_um3": {"400 to 700 nm": 28, "700 to 1350 nm": 5.3}, "mean_interband_ε2_from_800_to_2500_nm": 31}, "ground_state": {"method": "r²SCAN", "program": "dft", "energy_above_hull_meV_per_atom": 6, "magnetic_order": "none"}, "notes_on_the_results": {"notes": ["The free electrons' plasma energy is 4.08 eV (4.7 across c and 2.5 along c). The plasmon is given for light polarised across c, where the crystal conducts best. That polarisation's ε₁ first rises through zero at 2.92 eV, but with an ε₂ of 6.6 that is too damped to count as a plasmon. The lowest zero that is sharp, or has little loss, is the plasmon at 9.67 eV.", "Up to 8 eV, the mean ε₂ of the transitions between bands has local peaks of 10 at 3.3 eV and 4.1 at 5.7 eV. For light polarised across c, the ε₂ of the transitions between bands is already over 1 at 0.3 eV, the lowest energy that is looked at, so no onset is given. A clear window, in which it stays under 1 just above the plasmon, is looked for only where the plasmon lies under 5 eV.", "At 633 nm, by axis, ε is −11 + 11i across c and −2.3 + 12i along c. Depending on the polarisation, it reflects 70% across c and 50% along c, a contrast of 20 points.", "Between 0.5 and 5 eV, a small sphere of it in water absorbs with its most prominent peak at 4.68 eV, where its cross-section for each volume is 120 μm² per μm³ and ε is −2.7 + 3.8i for the polarisation that absorbs most. The sphere's plasmon needs ε₁ near −3.5 and a small ε₂.", "From 2.26 eV to 2.91 eV, ε₁ is negative for one polarisation and positive for another, and that is the widest of several such stretches. But to count as hyperbolic it has to be larger in size than ε₂ in both, and no such range is 0.05 eV wide. Within that stretch it comes nearest at 2.52 eV, where ε is −3.3 + 6.8i across c and 2.6 + 10i along c."]}, "run_times": {"this_property": ["r²SCAN single point with independent-particle optics (6 atoms, 450 k-points, 69 empty bands, k·p interpolation between the k-points): 8.0 min on 4 vCPUs (AMD EPYC)."]}}